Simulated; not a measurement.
{"material": "Ca₀.₅Pb₀.₅TiO₃/BaZr₀.₅Ti₀.₅O₃ on CaHfO₃(001)", "family": "junctions of perovskite oxides", "design": {"substrate": "CaHfO3", "face": "001", "first": "Ca0.5Pb0.5TiO3", "second": "BaZr0.5Ti0.5O3"}, "junction": "Ca₀.₅Pb₀.₅TiO₃/BaZr₀.₅Ti₀.₅O₃ on CaHfO₃(001)", "structure": "perovskite", "substrate": "CaHfO₃", "face": "(001)", "method": {"program": "dft", "version": "0.2.0 for most permittivities and relaxations of superlattices", "settings": "PAW at 520 eV. Each layer is relaxed in r²SCAN as a strained bulk crystal. Its band edges are those of a dielectric-dependent hybrid, which is PBE0 with its share of exact exchange set once to the inverse of the layer's electronic permittivity in r²SCAN. r²SCAN adds the shifts from a finer k-mesh and from spin–orbit coupling. The potentials at the atoms of an r²SCAN superlattice line up the two layers, whose middles are held while the interfaces relax, and the barriers are the mean of its two interfaces'."}, "check_against_measurements": {"summary": "The barrier for holes was compared with five measured junctions (Schafranek et al., 2011; Treske et al., 2015; Baniecki et al., 2017; Kim et al., 2019; Hoffmann et al., 2026), which are too few for a verdict. Two of the five are photoemission values that their authors think 0.3 and 0.4 eV too small, and two more junctions were left out since laboratories disagree. Its mean error was 0.58 eV in a value, more than the measured values' mean size of 0.34 eV, and 0.43 eV in a change between two junctions, which beats predicting no change (0.73 eV) only through one of the five. Two barriers calculated as 1.1 eV were measured as 0.16 and 0.30 eV, and one calculated as −0.54 eV as 0.15 eV. HSE06, which hadn't been chosen beforehand, did better on the same five, with 0.37 eV in a value and 0.16 eV in a change. The barrier for electrons did worse than predicting no change, with a mean error of 1.2 eV on six junctions, whose values were derived from valence offsets and gaps, or from tunnelling fits that their authors call underestimates (Kim et al., 2017 and 2019; Cho et al., 2021). Alloys and the gaps are unchecked.", "properties": {"barrier for holes": {"bar": "missed, with too few cases, an error in a change of 0.43 eV, against a bar of 0.35 and 0.73 for predicting no change, and an error in a value of 0.58 eV, against a bar of 0.17", "least_change_taken_as_resolved": "0.75 eV"}}, "failed": {"barrier for electrons": "an error in a change of 0.83 eV, against a bar of 0.13 and 0.27 for predicting no change"}}, "warnings": "An alloy is one small ordered cell, the interfaces are undoped, and the atoms don't vibrate. Whether a layer could be grown, or would relax its strain, separate or take another structure, is untested. Each bulk layer keeps a centre of inversion, so a ferroelectric is calculated unpolarised. The superlattice's free planes can polarise. In five junctions with a titanate, barring their moves in the plane changed the r²SCAN line-up by up to 0.05 eV. Relaxed in the DFT code's r²SCAN, eleven alloys' lattice constants lay from 0.1% below to 0.8% above the interpolated ones, so an alloy's strains can be out by that much. Two B cations in equal amounts are in rock-salt order, whose gap may be far from a random alloy's. The layers share an AO plane at one interface and a BO₂ plane at the other, and the barriers are the mean of the two. Those planes leave no charge even where the cations' valences differ, so any electron gas is left out.", "definitions": "The barrier for electrons is the second layer's conduction edge less the first's, and that for holes is the first's valence edge less the second's. Of the four methods, the last is the result, and the only one that the check against measurements speaks of. The substrate only sets the lattice in the plane. Strain is positive under tension, against a lattice that in an alloy is interpolated linearly between calculated ones.", "barriers_from_the_first_layer_into_the_second_eV": {"r²SCAN": {"electrons": 0.371, "holes": 0.847}, "HSE06": {"electrons": 0.278, "holes": 1.197}, "dielectric-dependent hybrid": {"electrons": 0.438, "holes": 1.314}, "that hybrid with spin–orbit coupling": {"electrons": 0.445, "holes": 1.322}}, "calculated_alignment": "straddling (type I)", "layers": [{"material": "Ca₀.₅Pb₀.₅TiO₃", "is_an_ordered_model_of_an_alloy": true, "strains_along_the_cell_vectors_in_the_plane_percent": [2.88, 2.88], "principal_strains_in_the_plane_percent": [2.88, 2.88], "strain_along_the_growth_percent": -1.96, "mean_bonds_A": {"Ti–O": 1.986}, "mean_B_O_B_angles_degrees": {"in the plane": 164.9, "across the plane": 159.4}, "electronic_permittivity_r2scan": 6.62, "share_of_exact_exchange": 0.151, "orbitals_of_the_edges_r2scan": {"valence": {"O 2p": 0.727, "Pb 6s": 0.261, "Pb 6p": 0.009}, "conduction": {"O 2p": 0.024, "Ti 3d": 0.973}}, "gap_eV": {"r²SCAN": 1.596, "HSE06": 2.409, "dielectric-dependent hybrid": 2.378, "that hybrid with spin–orbit coupling": 2.351}, "structure_before_relaxing_A": {"symbols": ["O", "O", "O", "O", "O", "O", "O", "O", "O", "O", "O", "O", "Ti", "Ti", "Ti", "Ti", "Ca", "Pb", "Ca", "Pb"], "cell": [[5.641, 0.0, 0.0], [0.0, 5.641, 0.0], [0.0, 0.0, 7.62295]], "positions": [[1.269225, 1.551275, -0.190577], [4.089725, 1.269225, 0.190577], [1.551275, 4.371775, -0.190577], [4.371775, 4.089725, 0.190577], [0.282045, 0.0, 1.905738], [2.538455, 2.8205, 1.905738], [1.269225, 1.551275, 4.002052], [4.089725, 1.269225, 3.620898], [1.551275, 4.371775, 4.002052], [4.371775, 4.089725, 3.620898], [-0.282045, 0.0, 5.717213], [3.102545, 2.8205, 5.717213], [0.0, 0.0, 0.0], [2.8205, 2.8205, 0.0], [0.0, 0.0, 3.811475], [2.8205, 2.8205, 3.811475], [2.8205, 0.0, 1.905738], [0.0, 2.8205, 1.905738], [2.8205, 0.0, 5.717213], [0.0, 2.8205, 5.717213]]}, "structure_after_relaxing_A": {"symbols": ["O", "O", "O", "O", "O", "O", "O", "O", "O", "O", "O", "O", "Ti", "Ti", "Ti", "Ti", "Ca", "Pb", "Ca", "Pb"], "cell": [[5.641, 0.0, 0.0], [0.0, 5.641, 0.0], [0.0, 0.0, 7.602222]], "positions": [[1.377599, 1.44229, 7.39936], [4.133454, 1.31176, 0.289572], [1.507546, 4.32924, 7.31265], [4.263401, 4.19871, 0.202862], [0.378484, -0.043456, 1.900555], [2.536754, 2.948529, 1.900555], [1.377599, 1.44229, 4.003973], [4.133454, 1.31176, 3.511539], [1.507546, 4.32924, 4.090683], [4.263401, 4.19871, 3.598249], [5.262516, 0.043456, 5.701666], [3.104246, 2.692471, 5.701666], [0.0, 0.0, -0.0], [2.8205, 2.8205, -0.0], [0.0, 0.0, 3.801111], [2.8205, 2.8205, 3.801111], [2.83347, -0.117484, 1.900555], [-0.084421, 2.766542, 1.900555], [2.80753, 0.117484, 5.701666], [0.084421, 2.874458, 5.701666]]}}, {"material": "BaZr₀.₅Ti₀.₅O₃", "is_an_ordered_model_of_an_alloy": true, "strains_along_the_cell_vectors_in_the_plane_percent": [-2.71, -2.71], "principal_strains_in_the_plane_percent": [-2.71, -2.71], "strain_along_the_growth_percent": 1.69, "mean_bonds_A": {"Zr–O": 2.084, "Ti–O": 1.965}, "mean_B_O_B_angles_degrees": {"in the plane": 180.0, "across the plane": 180.0}, "electronic_permittivity_r2scan": 5.11, "share_of_exact_exchange": 0.196, "orbitals_of_the_edges_r2scan": {"valence": {"O 2p": 1.0}, "conduction": {"O 2p": 0.011, "Zr 4d": 0.328, "Ti 3d": 0.659}}, "gap_eV": {"r²SCAN": 2.814, "HSE06": 3.885, "dielectric-dependent hybrid": 4.131, "that hybrid with spin–orbit coupling": 4.118}, "structure_before_relaxing_A": {"symbols": ["O", "O", "O", "O", "O", "O", "O", "O", "O", "O", "O", "O", "Zr", "Ti", "Ti", "Zr", "Ba", "Ba", "Ba", "Ba"], "cell": [[5.641, 0.0, 0.0], [0.0, 5.641, 0.0], [0.0, 0.0, 8.335164]], "positions": [[1.269225, 1.551275, -0.208395], [4.089725, 1.269225, 0.208395], [1.551275, 4.371775, -0.208395], [4.371775, 4.089725, 0.208395], [0.282029, 0.0, 2.083791], [2.538471, 2.8205, 2.083791], [1.269225, 1.551275, 4.375977], [4.089725, 1.269225, 3.959187], [1.551275, 4.371775, 4.375977], [4.371775, 4.089725, 3.959187], [-0.282029, 0.0, 6.251373], [3.102529, 2.8205, 6.251373], [0.0, 0.0, 0.0], [2.8205, 2.8205, 0.0], [0.0, 0.0, 4.167582], [2.8205, 2.8205, 4.167582], [2.8205, 0.0, 2.083791], [0.0, 2.8205, 2.083791], [2.8205, 0.0, 6.251373], [0.0, 2.8205, 6.251373]]}, "structure_after_relaxing_A": {"symbols": ["O", "O", "O", "O", "O", "O", "O", "O", "O", "O", "O", "O", "Zr", "Ti", "Ti", "Zr", "Ba", "Ba", "Ba", "Ba"], "cell": [[5.641, 0.0, 0.0], [0.0, 5.641, 0.0], [-0.000192, 0.0, 8.337693]], "positions": [[1.455064, 1.455512, 8.337666], [4.185484, 1.455256, 2.2e-05], [1.455324, 4.185744, 8.33767], [4.185745, 4.185488, 2.7e-05], [-4.3e-05, -9e-06, 2.134829], [2.820447, 2.820491, 2.034017], [1.364889, 1.365244, 4.168868], [4.27566, 1.364988, 4.168819], [1.365149, 4.276012, 4.168873], [4.27592, 4.275756, 4.168824], [5.640851, 9e-06, 6.202863], [2.820362, 2.820509, 6.303675], [-0.0, -0.0, 0.0], [2.8205, 2.8205, -0.0], [-9.6e-05, -0.0, 4.168846], [2.820404, 2.8205, 4.168846], [2.820467, 1e-06, 2.084425], [-6.3e-05, 2.820501, 2.084421], [2.820342, -1e-06, 6.253268], [-0.000129, 2.820499, 6.253271]]}}], "superlattice": {"thicknesses_A": {"BaZr₀.₅Ti₀.₅O₃": 22.9, "Ca₀.₅Pb₀.₅TiO₃": 24.7}, "atoms_held": [1, 3, 6, 8, 11, 14, 17, 20, 23, 26, 29, 31, 34, 36, 39, 42, 45, 48, 51, 53, 56, 59, 63, 66, 70, 73, 76, 79, 82, 85, 89, 92, 95, 98, 102, 105, 108, 111, 115, 118], "structure_before_relaxing_A": {"symbols": ["O", "O", "O", "O", "O", "O", "O", "O", "O", "O", "O", "O", "O", "O", "O", "O", "O", "O", "O", "O", "O", "O", "O", "O", "O", "O", "O", "O", "O", "O", "O", "O", "O", "Zr", "Zr", "Zr", "Ti", "Ti", "Ti", "Ti", "Ti", "Zr", "Zr", "Zr", "Ba", "Ba", "Ba", "Ba", "Ba", "Ba", "Ba", "Ba", "Ba", "Ba", "Ba", "O", "O", "O", "O", "O", "O", "O", "O", "O", "O", "O", "O", "O", "O", "O", "O", "O", "O", "O", "O", "O", "O", "O", "O", "O", "O", "O", "O", "O", "O", "O", "O", "O", "O", "O", "O", "O", "O", "O", "Ti", "Ti", "Ti", "Ti", "Ti", "Ti", "Ti", "Ti", "Ti", "Ti", "Ti", "Ti", "Ti", "Ca", "Ca", "Ca", "Pb", "Pb", "Pb", "Ca", "Ca", "Ca", "Ca", "Pb", "Pb", "Pb"], "cell": [[5.641, 0.0, 0.0], [0.0, 5.641, 0.0], [-0.000528, 0.0, 47.635877]], "positions": [[1.454728, 1.455512, 47.635851], [1.455064, 1.455512, 8.337666], [1.454872, 1.455512, 16.675359], [4.185292, 1.455256, 8.337715], [4.1851, 1.455256, 16.675408], [1.454988, 4.185744, 47.635855], [1.455324, 4.185744, 8.33767], [1.455132, 4.185744, 16.675363], [4.185553, 4.185488, 8.33772], [4.185361, 4.185488, 16.675413], [5.640957, 5.640991, 2.134829], [5.640765, 5.640991, 10.472522], [5.640573, 5.640991, 18.810215], [2.820447, 2.820491, 2.034017], [2.820255, 2.820491, 10.37171], [2.820063, 2.820491, 18.709403], [1.364889, 1.365244, 4.168868], [1.364697, 1.365244, 12.506561], [1.364505, 1.365244, 20.844254], [4.27566, 1.364988, 4.168819], [4.275468, 1.364988, 12.506512], [4.275276, 1.364988, 20.844205], [1.365149, 4.276012, 4.168873], [1.364957, 4.276012, 12.506566], [1.364765, 4.276012, 20.844259], [4.27592, 4.275756, 4.168824], [4.275728, 4.275756, 12.506517], [4.275536, 4.275756, 20.84421], [5.640851, 9e-06, 6.202863], [5.640659, 9e-06, 14.540556], [2.820362, 2.820509, 6.303675], [2.82017, 2.820509, 14.641368], [2.819978, 2.820509, 22.979061], [-0.0, -0.0, 0.0], [5.640808, -0.0, 8.337693], [5.640616, -0.0, 16.675386], [2.820308, 2.8205, 8.337693], [2.820116, 2.8205, 16.675386], [5.640904, -0.0, 4.168846], [5.640712, -0.0, 12.506539], [5.64052, -0.0, 20.844232], [2.820404, 2.8205, 4.168846], [2.820212, 2.8205, 12.506539], [2.82002, 2.8205, 20.844232], [2.820467, 1e-06, 2.084425], [2.820275, 1e-06, 10.422118], [2.820083, 1e-06, 18.759811], [5.640937, 2.820501, 2.084421], [5.640745, 2.820501, 10.422114], [5.640553, 2.820501, 18.759807], [2.820342, 5.640999, 6.253268], [2.82015, 5.640999, 14.590961], [5.640871, 2.820499, 6.253271], [5.640679, 2.820499, 14.590964], [5.640487, 2.820499, 22.928657], [1.377071, 1.44229, 24.626349], [1.377071, 1.44229, 32.228571], [1.377071, 1.44229, 39.830793], [4.132926, 1.31176, 25.118783], [4.132926, 1.31176, 32.721005], [4.132926, 1.31176, 40.323227], [4.133454, 1.31176, 0.289572], [1.507018, 4.32924, 24.539639], [1.507018, 4.32924, 32.141861], [1.507018, 4.32924, 39.744083], [4.262873, 4.19871, 25.032073], [4.262873, 4.19871, 32.634295], [4.262873, 4.19871, 40.236517], [4.263401, 4.19871, 0.202862], [0.377956, 5.597544, 26.729766], [0.377956, 5.597544, 34.331988], [0.377956, 5.597544, 41.93421], [2.536226, 2.948529, 26.729766], [2.536226, 2.948529, 34.331988], [2.536226, 2.948529, 41.93421], [1.377071, 1.44229, 28.833184], [1.377071, 1.44229, 36.435406], [1.377071, 1.44229, 44.037628], [4.132926, 1.31176, 28.34075], [4.132926, 1.31176, 35.942972], [4.132926, 1.31176, 43.545194], [1.507018, 4.32924, 28.919894], [1.507018, 4.32924, 36.522116], [1.507018, 4.32924, 44.124338], [4.262873, 4.19871, 28.42746], [4.262873, 4.19871, 36.029682], [4.262873, 4.19871, 43.631904], [5.261988, 0.043456, 22.928655], [5.261988, 0.043456, 30.530877], [5.261988, 0.043456, 38.133099], [5.261988, 0.043456, 45.735321], [3.103718, 2.692471, 30.530877], [3.103718, 2.692471, 38.133099], [3.103718, 2.692471, 45.735321], [5.640472, -0.0, 24.829211], [5.640472, -0.0, 32.431433], [5.640472, -0.0, 40.033655], [2.819972, 2.8205, 24.829211], [2.819972, 2.8205, 32.431433], [2.819972, 2.8205, 40.033655], [2.8205, 2.8205, 0.0], [5.640472, -0.0, 28.630322], [5.640472, -0.0, 36.232544], [5.640472, -0.0, 43.834766], [2.819972, 2.8205, 28.630322], [2.819972, 2.8205, 36.232544], [2.819972, 2.8205, 43.834766], [2.832942, 5.523516, 26.729766], [2.832942, 5.523516, 34.331988], [2.832942, 5.523516, 41.93421], [5.556051, 2.766542, 26.729766], [5.556051, 2.766542, 34.331988], [5.556051, 2.766542, 41.93421], [2.807002, 0.117484, 22.928655], [2.807002, 0.117484, 30.530877], [2.807002, 0.117484, 38.133099], [2.807002, 0.117484, 45.735321], [0.083893, 2.874458, 30.530877], [0.083893, 2.874458, 38.133099], [0.083893, 2.874458, 45.735321]]}, "structure_after_relaxing_A": {"symbols": ["O", "O", "O", "O", "O", "O", "O", "O", "O", "O", "O", "O", "O", "O", "O", "O", "O", "O", "O", "O", "O", "O", "O", "O", "O", "O", "O", "O", "O", "O", "O", "O", "O", "Zr", "Zr", "Zr", "Ti", "Ti", "Ti", "Ti", "Ti", "Zr", "Zr", "Zr", "Ba", "Ba", "Ba", "Ba", "Ba", "Ba", "Ba", "Ba", "Ba", "Ba", "Ba", "O", "O", "O", "O", "O", "O", "O", "O", "O", "O", "O", "O", "O", "O", "O", "O", "O", "O", "O", "O", "O", "O", "O", "O", "O", "O", "O", "O", "O", "O", "O", "O", "O", "O", "O", "O", "O", "O", "O", "Ti", "Ti", "Ti", "Ti", "Ti", "Ti", "Ti", "Ti", "Ti", "Ti", "Ti", "Ti", "Ti", "Ca", "Ca", "Ca", "Pb", "Pb", "Pb", "Ca", "Ca", "Ca", "Ca", "Pb", "Pb", "Pb"], "cell": [[5.641, 0.0, 0.0], [0.0, 5.641, 0.0], [-0.000528, 0.0, 47.635877]], "positions": [[1.411937, 1.536639, 47.605788], [1.455064, 1.455512, 8.337666], [1.469365, 1.440391, 16.668146], [4.185292, 1.455256, 8.337715], [4.199709, 1.469673, 16.700308], [1.641738, 4.346615, 47.479022], [1.455324, 4.185744, 8.33767], [1.438366, 4.170209, 16.650408], [4.185553, 4.185488, 8.33772], [4.17134, 4.199551, 16.670082], [5.718773, 5.612159, 2.191555], [5.640765, 5.640991, 10.472522], [5.683327, 5.605353, 18.815368], [2.738601, 2.863687, 2.068862], [2.820255, 2.820491, 10.37171], [2.784534, 2.855376, 18.702434], [1.381555, 1.350708, 4.221057], [1.364697, 1.365244, 12.506561], [1.270141, 1.472271, 20.812407], [4.289235, 1.378732, 4.162385], [4.275468, 1.364988, 12.506512], [4.180637, 1.277531, 20.777466], [1.350867, 4.258007, 4.247505], [1.364957, 4.276012, 12.506566], [1.506296, 4.429079, 21.036822], [4.263034, 4.287118, 4.185766], [4.275728, 4.275756, 12.506517], [4.37708, 4.194091, 20.806509], [5.625981, 0.006084, 6.220331], [5.640659, 9e-06, 14.540556], [2.831632, 2.81626, 6.322156], [2.82017, 2.820509, 14.641368], [2.918206, 2.615827, 22.907442], [0.003747, 0.018992, 0.066805], [5.640808, 0.0, 8.337693], [5.641888, -0.001895, 16.675964], [2.820308, 2.8205, 8.337693], [2.812557, 2.82708, 16.66982], [5.654445, -0.007315, 4.201469], [5.640712, 0.0, 12.506539], [5.644777, 0.024203, 20.849771], [2.818496, 2.821277, 4.199908], [2.820212, 2.8205, 12.506539], [2.831075, 2.839789, 20.83019], [2.835275, 0.001974, 2.132157], [2.820275, 1e-06, 10.422118], [2.822545, 0.010022, 18.772366], [5.635344, 2.805241, 2.14591], [5.640745, 2.820501, 10.422114], [5.629568, 2.814401, 18.738143], [2.822764, 5.640541, 6.272212], [2.82015, 5.640999, 14.590961], [5.641075, 2.818612, 6.273551], [5.640679, 2.820499, 14.590964], [5.694125, 2.861387, 22.850373], [1.32856, 1.455175, 24.782698], [1.377071, 1.44229, 32.228571], [1.405413, 1.455156, 39.863068], [4.067596, 1.295303, 25.018011], [4.132926, 1.31176, 32.721005], [4.137087, 1.24588, 40.323033], [4.109679, 1.354522, 0.209535], [1.543413, 4.406211, 24.547866], [1.507018, 4.32924, 32.141861], [1.5787, 4.323402, 39.73063], [4.259029, 4.156349, 24.875121], [4.262873, 4.19871, 32.634295], [4.327831, 4.170035, 40.187853], [4.334182, 4.067777, 0.141803], [0.30239, 5.446125, 26.72971], [0.377956, 5.597544, 34.331988], [0.379597, 5.52457, 41.911378], [2.556126, 3.000737, 26.720211], [2.536226, 2.948529, 34.331988], [2.651727, 2.999564, 41.929234], [1.291683, 1.456691, 28.759461], [1.377071, 1.44229, 36.435406], [1.354107, 1.518927, 43.954382], [4.074977, 1.193991, 28.337645], [4.132926, 1.31176, 35.942972], [4.103329, 1.185915, 43.507697], [1.601628, 4.330939, 28.935115], [1.507018, 4.32924, 36.522116], [1.65744, 4.398869, 44.104709], [4.326343, 4.082437, 28.491045], [4.262873, 4.19871, 36.029682], [4.415525, 4.089867, 43.706116], [5.406543, 0.082532, 22.866792], [5.271929, 0.002364, 30.52848], [5.261988, 0.043456, 38.133099], [5.326883, 0.07434, 45.671039], [3.097405, 2.628454, 30.529173], [3.103718, 2.692471, 38.133099], [3.110626, 2.632498, 45.726643], [5.812165, 0.018548, 24.773173], [5.640472, 0.0, 32.431433], [5.493775, 0.011898, 40.0472], [2.947816, 2.806383, 24.838328], [2.819972, 2.8205, 32.431433], [2.691428, 2.855803, 40.010274], [2.838988, 2.846482, 0.052266], [5.581265, 0.156921, 28.611421], [5.640472, 0.0, 36.232544], [5.508158, 0.026424, 43.77008], [2.835357, 2.968544, 28.648168], [2.819972, 2.8205, 36.232544], [2.659238, 2.888529, 43.852903], [2.810279, 5.591292, 26.671746], [2.832942, 5.523516, 34.331988], [2.698013, 5.572038, 41.897173], [5.686216, 2.922497, 26.732684], [5.556051, 2.766542, 34.331988], [5.450411, 2.806857, 41.920654], [3.00156, 0.107538, 22.967911], [2.795361, 0.20299, 30.52763], [2.807002, 0.117484, 38.133099], [2.791139, 0.227289, 45.703668], [0.068294, 2.978842, 30.537741], [0.083893, 2.874458, 38.133099], [-0.097693, 2.900798, 45.718454]]}}, "run_times": ["r²SCAN relaxation of a strained layer in the DFT code, 4 runs (20 atoms): 35 to 58 s each on 16 vCPUs (AMD EPYC, Intel Xeon).", "r²SCAN bands and permittivity of a strained layer in the DFT code (20 atoms): 79 s on 16 vCPUs (AMD EPYC).", "r²SCAN, HSE06, dielectric-dependent hybrid and spin–orbit levels of a strained layer in the DFT code, 2 runs (20 atoms): 147 to 205 s each on 16 vCPUs (AMD EPYC, Intel Xeon).", "r²SCAN bands and permittivity of a strained layer in the DFT code (20 atoms): 731 s on 16 vCPUs (Intel Xeon).", "r²SCAN relaxation of the superlattice (120 atoms): 792 s on 16 vCPUs (Intel Xeon)."]}